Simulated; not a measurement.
{"formula": "Li3Cu2Ge2", "space_group": "R-3m", "property": "optical response and colour of a metal", "method": {"name": "r²SCAN", "program": "dft", "known_error": "In our tests on 21 metals, its reflectance near 633 nm missed the measured one by 4 percentage points in the median, but by 19 to 28 in copper, TiN and AuAl₂, and in an earlier test by 38 in VN."}, "notes": ["The spectrum is that of independent particles, without local fields or spin–orbit coupling. The free electrons' damping isn't calculated, but taken as 0.1 eV. The transitions between bands are smeared by 0.1 eV, and their lifetimes, which would smooth peaks and dips, are left out.", "A reflectance is a flat surface's at normal incidence, and the colour is that of its mirror reflection in daylight. They and ε are means over polarisations. The film is free-standing and has that mean ε, and the sunlight is AM1.5G. The sphere is far smaller than the wavelength, and a value for a range is a mean over photon energy. The dip is the lowest clear local minimum from 390 to 750 nm, and its place is only rough.", "r²SCAN puts the filled d bands of Cu too high, so any transitions from them begin too low, in a true metal by some tenths of an eV.", "The lowest plasmon is taken as the first energy at which ε₁ rises through zero with an ε₂ under 2, or under 5 if that zero is sharp. The strongest peak of energy loss can lie far higher. Over 8 eV ε₁ often grazes zero, so the plasmon can be many eV wide, and another zero could have counted. Its energy hasn't been tested against measurement."], "structure": {"cell": {"a": 4.171, "c": 18.777}, "sites": [["Li", "3a", 0, 0, 0], ["Li", "6c", 0, 0, 0.1404], ["Cu", "6c", 0, 0, 0.276], ["Ge", "6c", 0, 0, 0.415]], "relaxed_in": "r²SCAN", "starting_structure": "a calculated one from the Alexandria database"}, "values": {"unscreened_plasma_energy_of_free_electrons_eV": 5.92, "least_unscreened_plasma_energy_over_polarisations_eV": 5.32, "polarisation_of_plasmon_and_onset": "across c", "lowest_plasmon_eV": 15.42, "interband_onset_eV": null, "reflectance_percent": {"450 nm": 37, "550 nm": 43, "633 nm": 64, "650 nm": 66}, "permittivity_at_633_nm": {"ε1": -8.0, "ε2": 8.3}, "dip_in_reflectance": {"wavelength_nm": 510, "reflectance_percent": 34}, "interband_ε2": {"0.5 eV": 53, "0.75 eV": 38, "1 eV": 28, "1.25 eV": 18, "1.5 eV": 11, "2 eV": 7.4, "3 eV": 9.2, "5 eV": 7.7}, "plasmonic_quality_−ε1/ε2_at_633_nm": 0.96, "colour_CIELAB": {"L*": 74, "a*": 15, "b*": 11, "C*": 19}, "sunlight_absorbed_by_an_opaque_piece_percent": 35, "daylight_through_a_10_nm_film_percent": 52, "width_of_hyperbolic_range_eV": 0.0, "absorption_of_a_small_sphere_in_water_um2_per_um3": {"400 to 700 nm": 26, "700 to 1350 nm": 5.0}, "mean_interband_ε2_from_800_to_2500_nm": 29}, "ground_state": {"method": "r²SCAN", "program": "dft", "energy_above_hull_meV_per_atom": 7, "magnetic_order": "none"}, "notes_on_the_results": {"notes": ["The free electrons' plasma energy is 5.92 eV (6.2 across c and 5.3 along c). The plasmon is given for light polarised across c, where the crystal conducts best. That polarisation's ε₁ first rises through zero at 2.28 eV, but with an ε₂ of 3.9 that is too damped to count as a plasmon. With such a loss a zero counts only if its width is under a fifth of its energy, and this one's width is 0.48 eV. The lowest zero that is sharp, or has little loss, is the plasmon at 15.42 eV.", "Up to 8 eV, the mean ε₂ of the transitions between bands has a local peak of 13 at 3.5 eV. For light polarised across c, the ε₂ of the transitions between bands is already over 1 at 0.3 eV, the lowest energy that is looked at, so no onset is given. A clear window, in which it stays under 1 just above the plasmon, is looked for only where the plasmon lies under 5 eV.", "At 633 nm, depending on the polarisation, it reflects 61% across c and 71% along c, a contrast of 10 points.", "Between 0.5 and 5 eV, a small sphere of it in water absorbs with its most prominent peak at 2.11 eV, where its cross-section for each volume is 38 μm² per μm³ and ε is −2.6 + 4.3i for the polarisation that absorbs most. By 5 eV that cross-section has risen further, to 66. The sphere's plasmon needs ε₁ near −3.5 and a small ε₂.", "From 2.28 eV to 3.12 eV, ε₁ is negative for one polarisation and positive for another. But to count as hyperbolic it has to be larger in size than ε₂ in both, and no such range is 0.05 eV wide. Within that stretch it comes nearest at 2.50 eV, where ε is 3.8 + 4.3i across c and −6.6 + 7.4i along c."]}, "run_times": {"this_property": ["r²SCAN single point with independent-particle optics (7 atoms, 864 k-points, 69 bands, k·p interpolation between the k-points): 26 s on 4 vCPUs (AMD EPYC)."]}}